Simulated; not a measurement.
{"formula": "Nb5P4", "space_group": "I4/m", "property": "electric field gradients and quadrupole couplings", "method": {"name": "r²SCAN", "program": "dft", "known_error": "In our tests on 74 crystals, 83 quadrupole couplings of various elements lay typically 10% from the measured ones, and within 25% four times in five, though small ones can be far off."}, "notes": ["The gradients are for atoms at rest. Vzz is the tensor's principal value of largest size. A coupling is the size of eQVzz/h, for the isotope's tabulated quadrupole moment Q (Stone, IAEA, INDC(NDS)-0833, 2021). A site's number counts its element's sites in the structure's order."], "caution": "Some of these results are doubtful; see the notes after them.", "values": {"sites": {"Nb1": {"Vzz_1e21_V_per_m2": -7.11, "asymmetry": 0.0, "Vzz_axis": "along c", "isotope": "93Nb", "quadrupole_coupling_size_MHz": 55.0, "highest_NQR_line_MHz": 9.17}, "Nb2": {"Vzz_1e21_V_per_m2": -5.47, "asymmetry": 0.41, "Vzz_axis": "at right angles to c", "isotope": "93Nb", "quadrupole_coupling_size_MHz": 42.4, "highest_NQR_line_MHz": 6.96}, "P": {"Vzz_1e21_V_per_m2": -2.16, "asymmetry": 0.23}}}, "structure": {"cell": {"a": 9.713, "c": 3.412}, "sites": [["Nb", "2a", 0, 0, 0], ["Nb", "8h", 0.3011, 0.3716, 0], ["P", "8h", 0.059, 0.2696, 0]], "relaxed_in": "r²SCAN", "starting_structure": "a calculated one from the Alexandria database"}, "ground_state": {"method": "r²SCAN", "program": "dft", "energy_above_hull_meV_per_atom": 179, "magnetic_order": "none"}, "notes_on_the_results": {"notes": ["By Löwdin's projections, Nb1's d orbitals hold 4.29 electrons, and dxy + dx²−y² − (dxz + dyz)/2 − dz² is −0.09, with z along the axis of Vzz; Nb2's d orbitals hold 4.33 electrons, and dxy + dx²−y² − (dxz + dyz)/2 − dz² is −0.18, with z along the axis of Vzz. These counts move charge from anions to cations, so they compare only between sites with like neighbours, and to about 0.03 electron. A positive imbalance makes Vzz more positive, but uneven p orbitals, which aren't counted, often outweigh it.", "At P, a coarser mesh of k-points may change the gradient by up to a quarter, or by 0.04 × 10²¹ V/m² where it is small."]}, "run_times": {"this_property": ["r²SCAN single point with electric field gradients, 2 runs (9 atoms): 8 s (2,592 k-points) and 13 s (1,280 k-points) on 16 vCPUs.", "r²SCAN single point (9 atoms, 625 k-points): 34 s on 4 vCPUs (Intel Xeon).", "Together these used 7.9 vCPU-minutes."]}}